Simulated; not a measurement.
{"material": "amorphous SiO₂/largely crystalline HfO₂ with an oxide layer of 75% Tl and 25% Al", "family": "dipole layers between amorphous silica and largely crystalline hafnia", "design": {"dopant": "Al", "codopant": "Tl", "share": 75}, "added_cations_1e14_per_cm2": {"Al": 1.81, "Tl": 5.44}, "method": "Learned potentials made this structure. NEP89 quenched the two films, and PET-MAD relaxed them, and then, with every mass set to 25 u, melted the middle of the stack at 5000 K, held it at 3200 K for 4.5 ps, cooled it to 1400 K in 9 ps and then to 100 K, and relaxed it. r²SCAN at 500 eV (PAW, Γ point, dipole correction) then relaxed it for up to 12 steps, towards 0.12 eV/Å. Atoms tagged 0 stayed where the potentials put them, and those tagged 2 moved as one body. The undoped stacks' and crystalline oxides' values were calculated beforehand in the DFT code, with the same PAW files. A threshold shift is the vacuum step of a blank, which is the same stack with a layer of HfO₂, less this stack's.", "check_against_measurements": "This method missed its check: for six elements, differences between mean shifts were 0.32 V off, where 0.25 was allowed and predicting no change gives 0.44. That supports a large change's direction, and not its size. The other quantities are unchecked. Measured with Al alone, in other stacks: +40 mV for each 10¹⁴/cm² (Suarez-Segovia et al., IEEE Electron Device Letters), and +0.12 V for 0.56 nm of its oxide (Zheng et al., IEEE Transactions on Electron Devices, 2022). No measured shift was compared for Tl.", "limits": "There is no silicon channel, gate metal or fixed charge, and the layer was put at the interface by hand. The potentials have no explicit long-range electrostatics. PET-MAD's energies favour large dipoles more than r²SCAN's do, so it probably exaggerates differences between layers. The slab's free faces can set its gap. The melt's height is fixed by an assumed volume for each oxide, which the added thickness mostly repeats.", "note": "This is one small glass. Its step scatters from glass to glass by 0.6 to 1.2 V, depending on the layer, so only the mean of many is a prediction. A state's shares are as the DFT code divides it among the atoms, and another division would give other shares.", "zero_of_the_shifts": "The blank only adds HfO₂ to HfO₂, which should shift nothing, yet its vacuum step lies 0.26 ± 0.05 V from that of the stack with no layer, for an unknown cause. So the zero of these shifts is unsure by about that much, and those from the blank were mostly more negative than the measured ones.", "threshold_shift_of_all_cells_V": {"mean": -1.077, "standard_error": 0.091, "cells": 123, "mean_from_the_stack_with_no_layer": -0.815}, "r2SCAN": {"vacuum_step_hafnia_less_silica_eV": -0.318, "slab_gap_eV": 2.542, "highest_filled_state_shares": {"O": 0.88, "Si": 0.04, "Hf": 0.0, "Tl": 0.08, "Al": 0.0}, "lowest_empty_state_shares": {"O": 0.35, "Si": 0.01, "Hf": 0.2, "Tl": 0.43, "Al": 0.0}, "threshold_shift_V": -0.136, "largest_force_left_eV_per_angstrom": 0.079, "dopants": {"Al": {"effective_coordination_number": 4.17, "oxygen_bond_angstrom": 1.808, "share_of_its_oxygens_on_Si": 0.33, "share_of_its_oxygens_on_Hf": 0.78}, "Tl": {"effective_coordination_number": 4.54, "oxygen_bond_angstrom": 2.716, "share_of_its_oxygens_on_Si": 0.74, "share_of_its_oxygens_on_Hf": 0.48}}, "Si_O_Si_bridges": 43, "oxygens_on_one_Si": 10, "O_O_bonds": 0}, "structure_from_the_learned_potentials": {"cell_angstrom": [10.5, 10.5, 29.0], "elements": "O O Si Si Si O O O Si O O Si O O Si O Si O Si Si O O O O O Si O Si O O O O Si O Si Si O O Si O O O O Si O O O O O O Si O O Si O O O O O O Si O Si O Si Si O O O Si Si O O O O O O O Hf O O Hf O Hf O Hf Hf O Hf O Hf Hf O O Hf O O O Hf O O O O O O Hf O O Hf O O Hf O O Hf O Hf O Hf O Hf Hf Hf O Hf O Hf O O O Hf O O O O O O O O O Hf O O Hf Tl O Tl Tl O Tl Al Al O Tl O O Tl O", "tags": "11100011100110011011101000011110000000100010011110101111001111101011100022111121112122111221121122212221122111211111211112212211121212112211111211111111111111", "positions_angstrom": [[4.83, 8.519, 10.006], [0.679, 0.347, 10.435], [10.254, 5.308, 12.393], [5.177, 0.056, 6.905], [10.236, 8.836, 7.29], [8.065, 0.122, 8.604], [3.046, 3.96, 12.287], [1.392, 8.521, 10.927], [5.822, 0.802, 12.678], [1.141, 4.42, 7.684], [4.697, 5.555, 5.724], [1.744, 3.024, 11.972], [9.767, 0.75, 13.54], [2.021, 5.082, 5.319], [1.091, 3.98, 6.118], [1.063, 6.344, 12.368], [4.781, 7.303, 11.03], [6.965, 6.523, 6.867], [0.09, 9.321, 10.373], [4.85, 4.741, 9.541], [9.488, 5.795, 11.042], [5.476, 10.496, 8.468], [8.096, 6.956, 9.255], [4.266, 1.364, 6.505], [8.49, 2.088, 6.875], [3.159, 6.142, 5.85], [2.283, 10.496, 5.534], [4.883, 10.128, 9.917], [1.261, 6.312, 9.604], [2.034, 2.405, 10.492], [5.444, 6.056, 10.28], [9.384, 10.019, 6.494], [2.674, 8.983, 6.048], [4.204, 9.258, 6.625], [2.622, 1.268, 6.518], [8.585, 3.684, 6.531], [8.774, 4.814, 7.711], [2.877, 6.382, 7.437], [2.038, 0.979, 9.722], [6.706, 0.15, 6.298], [2.934, 7.616, 5.166], [1.292, 8.655, 6.879], [1.549, 0.101, 14.922], [8.154, 0.487, 7.026], [1.854, 2.555, 5.939], [9.35, 8.556, 11.138], [3.248, 4.707, 9.322], [5.368, 10.468, 14.011], [5.154, 3.571, 10.64], [9.471, 7.399, 7.098], [4.631, 3.517, 12.203], [7.084, 4.106, 5.94], [7.495, 6.987, 11.946], [0.597, 1.252, 14.302], [5.753, 0.094, 11.2], [5.245, 7.703, 12.549], [10.009, 3.853, 5.685], [5.543, 4.683, 8.088], [3.271, 6.836, 11.327], [9.534, 5.437, 13.78], [8.595, 7.108, 10.781], [5.395, 4.427, 13.275], [1.714, 6.948, 11.025], [2.164, 1.002, 8.077], [6.712, 7.461, 13.265], [2.068, 5.464, 8.5], [1.624, 1.987, 13.219], [3.36, 0.162, 10.183], [4.665, 1.96, 12.637], [8.352, 6.4, 7.73], [6.032, 5.204, 6.614], [10.206, 9.215, 8.871], [9.446, 3.33, 22.19], [1.94, 10.191, 21.571], [9.445, 10.412, 18.231], [8.085, 2.868, 18.027], [7.993, 0.656, 15.761], [7.758, 6.759, 18.735], [3.382, 8.591, 22.019], [5.331, 6.809, 18.017], [2.603, 3.482, 17.908], [9.079, 8.453, 18.583], [10.024, 8.674, 23.834], [5.936, 3.661, 20.804], [1.97, 1.596, 23.496], [3.151, 1.554, 21.833], [6.676, 9.681, 15.511], [5.113, 5.76, 20.848], [6.442, 4.543, 15.092], [4.199, 3.373, 21.985], [8.757, 1.412, 21.985], [0.586, 0.252, 19.765], [3.12, 8.171, 20.024], [6.881, 4.747, 22.73], [5.991, 10.427, 20.941], [4.72, 1.352, 20.144], [9.836, 7.024, 21.948], [7.283, 7.738, 23.761], [6.008, 6.611, 22.809], [10.249, 6.799, 18.138], [9.951, 10.166, 21.694], [1.575, 3.546, 21.696], [2.051, 8.642, 23.65], [6.936, 1.911, 21.162], [7.419, 8.776, 13.879], [0.697, 6.917, 23.409], [1.794, 6.806, 21.711], [10.005, 1.832, 20.351], [6.199, 7.388, 19.902], [2.482, 5.094, 19.836], [1.963, 5.022, 23.719], [3.604, 1.843, 18.579], [10.364, 3.853, 17.796], [7.308, 1.31, 12.836], [9.501, 1.778, 17.268], [7.493, 6.848, 21.407], [8.79, 5.234, 21.95], [3.112, 10.474, 18.064], [0.968, 3.456, 19.5], [4.729, 4.651, 16.227], [1.322, 6.866, 19.492], [3.094, 5.167, 22.01], [0.582, 3.379, 23.39], [7.673, 3.123, 14.78], [8.453, 8.534, 22.356], [9.966, 1.414, 23.678], [3.923, 8.656, 18.074], [10.213, 5.025, 20.103], [4.979, 3.645, 18.984], [7.45, 10.328, 22.354], [3.884, 5.076, 18.017], [9.987, 5.205, 23.731], [0.802, 1.578, 18.205], [5.467, 8.382, 21.572], [7.671, 4.479, 20.226], [7.846, 8.947, 20.174], [4.012, 6.758, 23.071], [4.378, 0.015, 22.257], [4.965, 9.109, 16.378], [0.386, 8.72, 19.598], [8.687, 4.752, 18.487], [5.504, 9.251, 19.207], [7.557, 5.29, 16.697], [0.758, 10.264, 23.284], [3.582, 1.181, 15.587], [0.377, 3.86, 11.966], [0.622, 4.881, 15.649], [3.474, 6.151, 14.266], [7.73, 8.394, 16.773], [8.251, 1.89, 10.075], [6.922, 6.854, 17.113], [8.332, 1.604, 14.228], [10.423, 2.234, 15.44], [9.992, 8.44, 14.226], [2.689, 6.883, 17.854], [2.233, 1.772, 20.049], [2.907, 9.549, 13.079], [6.491, 6.537, 14.577]]}, "structure_after_r2SCAN": {"cell_angstrom": [10.5, 10.5, 29.0], "elements": "O O Si Si Si O O O Si O O Si O O Si O Si O Si Si O O O O O Si O Si O O O O Si O Si Si O O Si O O O O Si O O O O O O Si O O Si O O O O O O Si O Si O Si Si O O O Si Si O O O O O O O Hf O O Hf O Hf O Hf Hf O Hf O Hf Hf O O Hf O O O Hf O O O O O O Hf O O Hf O O Hf O O Hf O Hf O Hf O Hf Hf Hf O Hf O Hf O O O Hf O O O O O O O O O Hf O O Hf Tl O Tl Tl O Tl Al Al O Tl O O Tl O", "tags": "11100011100110011011101000011110000000100010011110101111001111101011100022111121112122111221121122212221122111211111211112212211121212112211111211111111111111", "positions_angstrom": [[4.736, 8.53, 9.999], [0.7, 0.331, 10.413], [10.319, 5.283, 12.4], [5.177, 0.056, 6.905], [10.236, 8.836, 7.29], [8.065, 0.122, 8.604], [3.191, 3.935, 12.246], [1.493, 8.535, 10.886], [6.02, 0.824, 12.556], [1.141, 4.42, 7.684], [4.697, 5.555, 5.724], [1.882, 3.018, 11.931], [9.995, 0.65, 13.226], [2.021, 5.082, 5.319], [1.091, 3.98, 6.118], [1.078, 6.368, 12.358], [4.805, 7.304, 11.014], [6.965, 6.523, 6.867], [0.143, 9.285, 10.368], [4.856, 4.754, 9.52], [9.568, 5.652, 11.004], [5.476, 10.496, 8.468], [8.129, 6.902, 9.263], [4.266, 1.364, 6.505], [8.49, 2.088, 6.875], [3.159, 6.142, 5.85], [2.283, 10.496, 5.534], [4.86, 10.134, 9.899], [1.292, 6.321, 9.616], [2.004, 2.463, 10.409], [5.455, 6.079, 10.23], [9.384, 10.019, 6.494], [2.674, 8.983, 6.048], [4.204, 9.258, 6.625], [2.622, 1.268, 6.518], [8.585, 3.684, 6.531], [8.774, 4.814, 7.711], [2.877, 6.382, 7.437], [2.035, 1.001, 9.713], [6.706, 0.15, 6.298], [2.934, 7.616, 5.166], [1.292, 8.655, 6.879], [1.701, -0.007, 14.78], [8.154, 0.487, 7.026], [1.854, 2.555, 5.939], [9.465, 8.414, 11.119], [3.252, 4.713, 9.321], [5.603, 10.508, 13.897], [5.226, 3.56, 10.551], [9.471, 7.399, 7.098], [4.794, 3.579, 12.132], [7.084, 4.106, 5.94], [7.582, 6.812, 11.916], [0.783, 1.095, 14.061], [5.774, 0.087, 11.134], [5.382, 7.708, 12.488], [10.009, 3.853, 5.685], [5.543, 4.683, 8.088], [3.319, 6.801, 11.377], [9.554, 5.484, 13.764], [8.69, 6.99, 10.768], [5.592, 4.597, 13.071], [1.772, 6.956, 11.032], [2.164, 1.002, 8.077], [6.849, 7.444, 13.185], [2.068, 5.464, 8.5], [1.886, 1.845, 13.056], [3.375, 0.235, 10.194], [4.945, 2.057, 12.644], [8.352, 6.4, 7.73], [6.032, 5.204, 6.614], [10.206, 9.215, 8.871], [9.776, 3.23, 21.818], [2.27, 10.091, 21.199], [9.729, 10.32, 17.947], [8.36, 2.826, 17.695], [8.288, 0.638, 15.526], [8.022, 6.695, 18.333], [3.712, 8.491, 21.647], [5.607, 6.692, 17.643], [2.914, 3.378, 17.568], [9.355, 8.353, 18.24], [10.354, 8.575, 23.462], [6.291, 3.559, 20.471], [2.3, 1.496, 23.124], [3.481, 1.454, 21.461], [6.944, 9.672, 15.283], [5.426, 5.66, 20.466], [6.73, 4.478, 14.833], [4.529, 3.273, 21.613], [9.087, 1.312, 21.613], [0.905, 0.137, 19.386], [3.455, 8.048, 19.665], [7.211, 4.647, 22.358], [6.325, 10.309, 20.57], [5.039, 1.226, 19.783], [10.166, 6.925, 21.576], [7.613, 7.638, 23.389], [6.338, 6.511, 22.437], [10.5, 6.656, 17.762], [10.281, 10.066, 21.322], [1.905, 3.447, 21.324], [2.381, 8.542, 23.277], [7.274, 1.812, 20.775], [7.635, 8.759, 13.662], [1.027, 6.817, 23.037], [2.124, 6.706, 21.339], [10.351, 1.748, 19.984], [6.491, 7.274, 19.525], [2.812, 4.991, 19.483], [2.293, 4.922, 23.347], [3.924, 1.736, 18.241], [10.662, 3.754, 17.453], [7.553, 1.201, 12.567], [9.731, 1.667, 16.981], [7.817, 6.757, 21.028], [9.12, 5.134, 21.578], [3.44, 10.386, 17.69], [1.27, 3.326, 19.156], [5.023, 4.484, 15.947], [1.588, 6.727, 19.134], [3.424, 5.067, 21.638], [0.912, 3.279, 23.018], [7.854, 3.02, 14.427], [8.783, 8.434, 21.984], [10.296, 1.314, 23.305], [4.196, 8.546, 17.737], [10.569, 4.964, 19.744], [5.297, 3.529, 18.669], [7.78, 10.228, 21.981], [4.207, 4.974, 17.765], [10.317, 5.105, 23.358], [1.101, 1.47, 17.834], [5.797, 8.282, 21.2], [8.002, 4.415, 19.851], [8.136, 8.87, 19.809], [4.342, 6.658, 22.699], [4.708, -0.085, 21.885], [5.278, 8.94, 16.07], [0.714, 8.594, 19.2], [8.996, 4.727, 18.117], [5.804, 9.139, 18.834], [7.876, 5.223, 16.359], [1.088, 10.164, 22.911], [3.733, 1.348, 15.216], [0.514, 3.832, 12.143], [1.071, 4.491, 15.399], [3.72, 6.235, 14.387], [8.066, 8.342, 16.443], [8.433, 1.909, 10.011], [7.162, 6.806, 16.644], [8.604, 1.522, 13.946], [10.585, 2.148, 15.126], [10.176, 7.907, 14.545], [2.951, 6.759, 17.494], [2.552, 1.67, 19.684], [3.086, 9.441, 13.058], [6.65, 6.616, 14.593]]}, "run_times": ["melt and quench of 2 cells with the learned potential PET-MAD, 64 runs (158 atoms): 2,006 to 5,754 s each on 4 vCPUs (AMD EPYC, Intel Xeon).", "r²SCAN relaxation, 123 runs (158 atoms): 98 to 1,261 s each on 16 vCPUs (AMD EPYC, Intel Xeon).", "HSE06 single point, 4 runs (158 atoms): 378 to 661 s each on 16 vCPUs (AMD EPYC, Intel Xeon)."]}